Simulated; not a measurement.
{"formula": "Ta4FeGa", "space_group": "P4/mcc", "property": "magnetic ground state among collinear orders", "method": {"name": "r²SCAN", "program": "dft", "known_error": "On metals of V to Ni other than oxides and halides in our tests, it told rightly whether a magnet has a net moment or is an antiferromagnet in 82 of 96, made strong magnets' net moments 14% too large on average, and gave moments to 13 of 22 that have no magnetic order. Its competing phases and elements may have used any of our builds. Put on one zero, their energies agreed within 0.13 meV per atom in nine of ten, but about one magnetic run in fifty ended in another state."}, "notes": ["The moments are spins alone, and a site's is that within a sphere whose radius is about 0.4 of its atom's shortest bond.", "The values with spin–orbit coupling rest on a further run, with no atom moved and the spins started along c. All the others leave it out.", "r²SCAN puts the magnetic metals Cr, Fe and Co too low in energy beside many of their compounds, so one that has been made can seem unstable, most of all where that element is among its competing phases.", "Plain r²SCAN's moments in the antiferromagnetic metals that we tested were about right where the measured ones are large, but 1 to 2 μB too high where those are about 2 μB or less. Plain r²SCAN also gives moments, small or large, to many metals that have no magnetic order."], "caution": "Some of these results are doubtful; see the notes after them.", "structure": {"cell": {"a": 6.273, "c": 4.993}, "sites": [["Ta", "8m", 0.1476, 0.3316, 0], ["Fe", "2a", 0, 0, 0.25], ["Ga", "2c", 0.5, 0.5, 0.25]], "relaxed_in": "r²SCAN", "starting_structure": "a calculated one, made by putting other elements into a structure from the Materials Project or the Crystallography Open Database and relaxing it with the learned potential PET-OMat"}, "values": {"magnetic_order": "antiferromagnetic", "kind_of_order_is_decided_in_this_method": true, "net_moment_μB_per_formula_unit": 0.0, "site_moments_μB": {"Fe": [1.68, -1.68]}, "with_spin_orbit": {"sizes_of_spin_moments_μB": {"Fe": 1.65}}, "without_it_on_the_same_k_points": {"sizes_of_spin_moments_μB": {"Fe": 1.67}}, "list_of_orders": [{"order": "the ground state's order (spins opposed in none of the Fe–Fe pairs at 2.50 Å and all at 6.27 Å)", "energy_meV_per_magnetic_atom": -32}, {"order": "spins opposed in none of the Fe–Fe pairs at 2.50 Å and half at 6.27 Å", "energy_meV_per_magnetic_atom": -17.2}, {"order": "parallel spins", "energy_meV_per_magnetic_atom": 0}, {"order": "spins opposed in half of the Fe–Fe pairs at 2.50 Å and none at 6.27 Å", "energy_meV_per_magnetic_atom": 55}]}, "ground_state": {"method": "r²SCAN", "program": "dft", "energy_above_hull_meV_per_atom": 25}, "notes_on_the_results": {"notes": ["By their coarse meshes of k-points, the list's energies can be several meV off.", "Spins are parallel out to 4.99 Å, and opposed in all of the Fe–Fe pairs at 6.27 Å and in all at 6.75 Å. The spins form alternating (110) layers, 4.4 Å apart.", "This is the lowest state found from 22 collinear starts. The list's distances and energies, per Fe, are from rougher runs with fewer k-points, on one structure close to the final one. With the two compared states relaxed and with the full k-points, this state lies 32 meV per Fe below parallel spins. The list leaves out further states, from +64 up."]}}